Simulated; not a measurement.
{"formula": "Cs2Cu3PdF12", "space_group": "R-3m", "property": "refractive index and optical absorption", "method": {"name": "r²SCAN by independent particles, moved to HSE06's gap, without excitons, local fields, phonons or spin–orbit coupling", "program": "dft", "known_error": "We have no test on magnets, and in our tests on 54 other crystals with direct gaps over 1.2 eV, it missed the refractive index measured below the gap by 3% on average."}, "notes": ["The onsets share the error of HSE06's gap. In our tests on 44 magnetic insulators of 3d metals, HSE06 missed the measured gap, mostly an edge of absorption, by 0.7 eV on average, and was usually too wide.", "Coordinates of k are in the reciprocal axes of the conventional cell.", "The remaining notes are on the crystal's structure and ground state.", "r²SCAN can choose the wrong magnetic order, or give one to a crystal that really has none."], "caution": "Some of these results are doubtful; see the notes after them.", "values": {"refractive_index_at_long_wavelengths": 1.77, "electronic_permittivity": 3.14, "refractive_index_at_589_nm": 1.9, "refractive_index_at_589_nm_by_polarisation": {"across c": 1.81, "along c": 2.07}, "birefringence_at_long_wavelengths": 0.151, "birefringence_at_589_nm": 0.265, "abbe_number": 5.5, "onset_of_direct_absorption_at_1_per_μm_eV": 3.01, "onset_above_band_gap_eV": 0.02, "onset_of_direct_absorption_at_10_per_μm_eV": 3.1, "direct_absorption_at_589_nm_per_μm": 0, "efficiency_of_an_ideal_solar_cell_0.5_μm_thick_by_direct_absorption_percent": 4.5}, "structure": {"cell": {"a": 7.083, "c": 19.633}, "sites": [["Cs", "6c", 0, 0, 0.3866], ["Cu", "9d", 0.5, 0, 0.5], ["Pd", "3a", 0, 0, 0], ["F", "18h", 0.1299, 0.8701, 0.1856], ["F", "18h", 0.1305, 0.8695, 0.9444]], "relaxed_in": "r²SCAN", "starting_structure": "a calculated one from the Alexandria database"}, "ground_state": {"method": "r²SCAN", "program": "dft", "energy_above_hull_meV_per_atom": 0, "magnetic_order": "ferrimagnetic", "kind_of_order_is_decided_in_this_method": false}, "notes_on_the_results": {"notes": ["Every transition is moved up by 1.90 eV, which makes the least direct gap 2.99 eV, as in HSE06. That is also its band gap.", "The transition across r²SCAN's least direct gap, at a point near k = (0, 0.14, 1.2), is weak: its Kane energy 2|p|²/m is 0.01 eV, as a mean over polarisations (0.02 across c and 0.00 along c). No transition at that point up to 3.0 eV higher has a mean Kane energy of 1 eV.", "Some polarisation reaches 1 per μm at 2.99 eV, and at 3.12 eV all of them do, a spread of 0.13 eV. By axis, it is first reached at 3.04 eV across c and 2.99 eV along c.", "Up to 10 eV, the mean ε₂, smoothed by 0.1 eV, has peaks of 6.4 at 3.2 eV, 2.9 at 4.2 eV, 2.3 at 6.7 eV and 2.6 at 8.1 eV.", "Sunlight (AM1.5G) offers 1.9 mA/cm² above the band gap of 2.99 eV, of which a film 500 nm thick on a mirror, with no reflection at its front, absorbs 1.8. With only the radiative loss of a perfect absorber with that gap, a film's efficiency would be 4.5%. That is as uncertain as the absorption near the edge.", "The shift exceeds the gap that it corrects, so the strength of the absorption near the edge is uncertain. Where that absorption is strong, the index is uncertain too, even at long wavelengths. In a magnet one shift for all transitions is crude, and those within an ion's own shell, which colour many such crystals, are missing. Its magnetic order, with its orbitals, has less symmetry than the given structure, and so adds to any difference between polarisations. Domains, or warmth, would average that part out.", "The order of its spins splits polarisations that the given structure makes alike, so the spread of the onsets is unsure, and the birefringence may owe something to that order.", "The remaining notes are on the crystal's structure and ground state.", "The magnetic order is undecided, since the lowest states are too close to rank with confidence.", "The gap depends on the order: in r²SCAN and on the same k-points, another state, with opposed spins and no net moment, has a gap that is 0.17 eV wider.", "In its magnetic order, a distortion shifts atoms by up to 0.02 Å, which is averaged out in the structure that is given.", "Without a U, the gap in r²SCAN of a compound with moments on an open d shell can be several times too narrow."]}, "run_times": {"this_property": ["HSE06 single point with band energies (18 atoms, 3×3×3 k-mesh, bands at 7 k-points, spin-polarised): 76 s on 16 vCPUs (Intel Xeon).", "r²SCAN single point with independent-particle optics (18 atoms, 200 k-points, 153 bands, k·p interpolation between the k-points, spin-polarised): 1.9 min on 16 vCPUs (Intel Xeon).", "r²SCAN single point with independent-particle optics (18 atoms, 200 k-points, 1 k-point for the optics, 30 empty bands, spin-polarised): 79 s on 16 vCPUs (Intel Xeon).", "Together these used 71 vCPU-minutes."]}}